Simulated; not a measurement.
{"property": "migration barrier of a dopant or an impurity", "host": "BN", "host_structure": "hexagonal", "guest": "Ge", "defect": "interstitial Ge", "charge": 2, "unpaired_electrons": 0, "choice_of_charge": "A rough first look in r²SCAN tried the charges +4, +2 and 0, and set aside +4, for which it had no lowest form that held its carriers. This one was taken as the lowest of the rest over part of the gap. It needn't be the stable one at a given Fermi level.", "definition": "The highest point of the lowest path that was found on which the guest can travel without end in at least one direction, counted from the defect's lowest form (a form is a relaxed local minimum), at a fixed charge and spin. As for diffusion in equilibrium, the path needn't pass through that form, though a guest that starts there has to get out of it first. The guest may take a host atom's site while that atom stays beside it (within 3.3 Å for the lowest form, unless the path has a lower one, and about 4.7 Å on the way, or 0.3 Å more in the larger cell). It leaves out the energy to form the defect, and any trapping at others.", "method": "Plane-wave PAW DFT in our DFT code, on the host's measured lattice (Wyckoff, Crystal Structures, volume 1, 1963), with the supercell fixed and all atoms free, but for one far atom in each layer, whose two coordinates along the layer were fixed to keep the layers in register. Forms were relaxed from many starts and joined by climbing-image elastic bands, in r²SCAN at 420 eV, in 128 sites with one mean-value k-point. The search then went on from its low forms and hops in 432 sites with the Γ point. In all it took 78 relaxations and 67 bands in r²SCAN. r²SCAN's barrier is from single points on the deciding structures, at 520 eV with one mean-value k-point. HSE06's adds to each of those the change from r²SCAN to HSE06 in the 128-site cell, where both relaxed the forms and the bands. HSE06 had no search of its own. The barrier has no spin polarisation. Single points at 420 eV, with the searches' k-points, then tested the lowest form and the highest saddle against r²SCAN's triplet and, if that lay under 2.5 eV above, against a start with opposite spins. Warnings about magnetism can come from those. A charged cell has a uniform background, and no correction, which would nearly cancel in a barrier. There is no zero-point, thermal, spin–orbit or added dispersion term.", "known_errors": "Against measured barriers of interstitials, r²SCAN missed 13 in covalent semiconductors, mostly silicon, by 0.11 eV on average (at worst 0.75 too low); 5 of H, Li and He in TiO₂, SnO₂ and In₂O₃ by 0.42 eV on average (at worst 1.15 too low); and 10 loosely measured ones, most in nitrides, by 0.43 eV on average (at worst 1.15 too low). HSE06 did about as well. None was of a halogen or in HfO₂, ZrO₂ or Al₂O₃, and a measured barrier can include trapping or be along a harder direction. The search can miss a lower form or path. A second one, with other random starts and twice the effort, moved 3 of 97 barriers by over 0.1 eV. VASP, on the same structures, came within 0.02 eV of 18 r²SCAN barriers of closed-shell defects in hosts with a gap, on average, and 0.11 at worst.", "migration_barrier_eV": {"r2SCAN": 0.54, "HSE06": 0.55}, "r2SCAN_barrier_is_for_travel": "within the (0 0 1) plane", "directions": {"about": "These are r²SCAN's as relaxed, and those by extent count from form A. Directions and planes are in the conventional cell, and stand for their equivalents, which together may span more dimensions than one path does. All but the lowest had a lighter search, and so are upper bounds.", "r2SCAN_barriers_by_extent_of_travel_eV": {"within the (0 0 1) plane": 0.54}}, "path": {"about": "Structures and energies here are r²SCAN's as relaxed, before the final single points, and energies count from form A. A letter stands for all of a form's copies by symmetry, and a hop may be taken either way. Up to five of the lowest forms are listed, with those on the path. Other atoms than those named may lie well off their sites.", "forms": {"A": {"r2SCAN_energy_eV": 0.0, "is": "Ge between the sites. Nearest to the guest are 6 N at 2.47 to 2.49 Å and at least 6 B at 2.56 Å."}, "B": {"r2SCAN_energy_eV": 0.35, "is": "Ge between the sites, with a displaced B atom 2.2 Å from it. Nearest to the guest are 3 N at 2.15 Å and 1 B at 2.25 Å."}, "C": {"r2SCAN_energy_eV": 4.68, "is": "Ge 0.6 Å from a site of B, with a displaced B atom 2.0 Å from it. Nearest to the guest are 3 N at 1.77 to 1.83 Å and 1 B at 2.04 Å."}, "D": {"r2SCAN_energy_eV": 4.73, "is": "Ge between the sites, with a displaced B atom 3.1 Å from it. Nearest to the guest are 2 N at 1.82 to 1.86 Å and 1 B at 2.20 Å."}, "E": {"r2SCAN_energy_eV": 4.95, "is": "Ge 0.9 Å from a site of B, with a displaced B atom 1.9 Å from it. Nearest to the guest are 2 N at 1.76 to 1.77 Å, 1 B at 1.94 Å and 1 N at 1.98 Å."}}, "hops": [{"hop": 1, "between": ["B", "A"], "largest_moves": "Ge by 1.6 Å", "r2SCAN_energies_along_it_eV": [0.35, 0.54, 0.48, 0.22, 0.04, 0.0], "is_the_highest": true}], "a_sequence_of_hops_that_repeats": [1, 1], "at_the_highest_saddle": "Nearest to the guest are 1 B at 2.22 Å, 4 N at 2.33 to 2.44 Å and 2 B at 2.72 Å."}, "r2SCAN_as_relaxed_by_sites_in_the_supercell_eV": {"128": 0.55, "432": 0.54, "128, for the larger cell's form and saddle": 0.55}, "structures": {"about": "The cells are the host's measured ones. The atoms are those within 4.5 Å of the guest, in Å from it, as r²SCAN relaxed them. The saddle needn't lie beside the lowest form.", "space_group": "P6_3/mmc (194)", "conventional_cell_ang": [[2.504, 0.0, 0.0], [-1.252, 2.169, 0.0], [0.0, 0.0, 6.661]], "supercell_ang": [[15.024, 0.0, 0.0], [-7.512, 13.011, 0.0], [0.0, 0.0, 19.983]], "lowest_form": ["Ge 0.00 0.00 0.00", "N 1.25 -0.72 2.00", "N 1.25 0.72 -2.01", "N 0.00 1.44 2.01", "N 0.00 -1.44 -2.01", "N -1.26 -0.72 2.02", "N -1.26 0.72 -2.02", "B 1.28 0.74 2.08", "B 1.28 -0.74 -2.09", "B -0.01 -1.48 2.09", "B 0.00 1.48 -2.09", "B -1.29 0.74 2.09", "B -1.29 -0.74 -2.09", "B 2.53 -1.46 1.87", "B 2.53 1.46 -1.87", "N 2.51 1.45 1.91", "N 2.51 -1.45 -1.91", "B 0.00 2.92 1.88", "N 0.00 -2.90 1.91", "B 0.00 -2.92 -1.88", "N 0.00 2.90 -1.92", "B -2.53 -1.46 1.88", "N -2.51 1.45 1.92", "N -2.51 -1.45 -1.92", "B -2.53 1.46 -1.88", "N 3.75 -0.72 1.79", "N 2.50 -2.89 1.79", "N 3.75 0.72 -1.79", "N 2.50 2.89 -1.80", "N 1.25 3.61 1.79", "N 1.25 -3.61 -1.80", "N -1.26 3.61 1.80", "N -1.25 -3.61 -1.80", "N -2.51 -2.89 1.80", "N -3.76 -0.72 1.80", "N -2.51 2.89 -1.80", "N -3.76 0.72 -1.80", "B 3.76 0.72 1.82", "B 3.77 -0.72 -1.82", "B 2.51 2.90 1.82", "B 1.25 -3.62 1.82", "B 2.51 -2.90 -1.82", "B 1.25 3.63 -1.82", "B -1.26 -3.63 1.82", "B -2.51 2.90 1.82", "B -1.26 3.63 -1.83", "B -2.51 -2.90 -1.83", "B -3.77 0.72 1.82", "B -3.77 -0.72 -1.83"], "highest_saddle": ["Ge 0.00 0.00 0.00", "B 0.07 -0.04 2.21", "N 0.06 1.40 1.87", "N -1.18 -0.75 1.87", "N 1.30 -0.75 1.84", "N 0.07 -0.04 -2.43", "B 0.07 1.43 -2.32", "B -1.20 -0.78 -2.32", "B 1.34 -0.77 -2.31", "B -1.22 2.15 1.75", "B -2.47 -0.02 1.75", "B 1.34 2.15 1.74", "B -1.19 -2.24 1.74", "B 2.60 -0.02 1.72", "B 1.32 -2.24 1.72", "N -1.18 2.13 -2.14", "N -2.43 -0.04 -2.14", "N -2.45 1.41 1.68", "N 1.32 2.13 -2.14", "N -1.18 -2.20 -2.14", "N 2.57 -0.04 -2.14", "N 1.32 -2.20 -2.14", "N 2.57 1.41 1.66", "N 0.06 -2.93 1.66", "B -2.44 1.41 -2.11", "B 2.58 1.41 -2.11", "B 0.07 -2.94 -2.11", "N -1.19 3.57 1.61", "N -3.69 -0.76 1.61", "N 1.31 3.57 1.60", "N -2.44 -2.93 1.60", "N 3.81 -0.76 1.58", "N 2.56 -2.92 1.58", "B -1.18 3.58 -2.02", "B -3.69 -0.77 -2.02", "B 1.32 3.58 -2.02", "B -2.44 -2.94 -2.02", "B 3.83 -0.77 -2.02", "B 2.58 -2.93 -2.02"]}, "warnings_in_any_run_including_those_set_aside": {"cutoff_below_recommended": "The cutoff of 420 eV is below the recommended 500 eV.", "neb_end_point": "The last end point has a residual force of 0.223 eV/Å, so the barrier from this end point is underestimated.", "lost_moment": "An atom or the cell lost its initial magnetic moment."}, "run_times": ["a first look at one charge, with several r²SCAN relaxations side by side, in our DFT code (129 atoms): 112 s on 16 vCPUs (AMD EPYC).", "a stretch of the search, which is many r²SCAN relaxations and elastic bands, in our DFT code, 3 runs (129 to 433 atoms): 1,362 to 6,507 s each on 16 vCPUs (AMD EPYC).", "r²SCAN single point, in our DFT code, 2 runs (129 atoms): 18 to 31 s each on 16 vCPUs (AMD EPYC).", "r²SCAN single point, at the higher cutoff and on the finer mesh, in our DFT code, 2 runs (433 atoms): 93 to 95 s each on 16 vCPUs (AMD EPYC).", "relaxations in r²SCAN and then in HSE06, in our DFT code (129 atoms): 43 s on 16 vCPUs (AMD EPYC).", "elastic bands in r²SCAN and then in HSE06, with their ends' relaxations, in our DFT code (129 atoms): 291 s on 16 vCPUs (AMD EPYC).", "HSE06 single point, in our DFT code (129 atoms): 35 s on 16 vCPUs (AMD EPYC).", "r²SCAN single points that test a closed shell against spin-polarised states, in our DFT code, 2 runs (129 to 433 atoms): 73 to 473 s each on 16 vCPUs (AMD EPYC).", "r²SCAN and HSE06 single points that test a closed shell against spin-polarised states, in our DFT code (129 atoms): 201 s on 16 vCPUs (AMD EPYC)."]}